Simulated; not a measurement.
{"compound": "Hf(C15H39N4Si3)(Me)", "formula": "C16H42HfN4Si3", "g_per_mol": 553.3, "ligands_with_charges_guessed_from_their_bond_lengths": {"C15H39N4Si3": "C[Si](C)(C)[N-]CCN(CC[N-][Si](C)(C)C)CC[N-][Si](C)(C)C, bound by 4 N in the start", "Me": "[CH3-], bound by 1 C in the start"}, "crystal": "This packing is hypothetical. The start is the measured structure of Zr(C15H39N4Si3)(Me) (at 125 K, MacMillan et al., 2008, doi:10.1107/S160053680800425X; COD 2217784), with its Zr replaced by Hf. A real crystal of the compound, if there is one, may pack or join in another way, which would probably make it less volatile. As it's used here, it's in Pbca and is made of molecules, with 8 C16H42HfN4Si3 in a primitive cell.", "method": "Plane-wave PAW DFT in VASP 6.6.1, at 520 eV, without spin–orbit coupling. rev-vdW-DF2 relaxed the crystal, with its cell and in its starting symmetry unless a mode at Γ proved clearly unstable, and the free molecule. r²SCAN-D4, r²SCAN+rVV10 and, in all but the dearest crystals, PBE0-D4 are single points on those structures. The compound is taken to stay this crystal and to evaporate whole: melting, other crystal forms, the loss of a ligand and decomposition weren't calculated, so a value doesn't show that it can be sublimed. Each molecule is in a cube that keeps it over 9 Å from its images, with a dipole correction. The crystal's k-mesh is 1×1×1 for its energies, in a primitive cell of 15.8×17.6×17.9 Å, and repeats over at least 10.5 Å for its relaxation. PBE0's exact exchange is cut off at 7 Å in both phases. No larger or smaller molecule was tried in the vapour. Its vibrations weren't calculated, so it has no vapour pressure, and the crystal's stability is untested.", "known_errors": ["In a check against measurements, rev-vdW-DF2 met our marks for enthalpies and temperatures, but missed our mark for changes between like compounds. They're mostly halides, carbonyls, cyclopentadienyls and β-diketonates, with no amide or alkoxide. Some vibrations, single points and gases' shapes were redone after its first scores.", "On 69 measured crystals the enthalpy's mean error was 13% in rev-vdW-DF2, 13% in r²SCAN-D4, 19% in r²SCAN+rVV10 and 11% in PBE0-D4, with biases of +8%, +3%, +17% and +3%. Part of that is the measurements', as two of one compound differ by 13% on average, in the 39 that have several. In rev-vdW-DF2 the change between 92 like pairs was off by 14 kJ/mol (81% of its mean size), with the right sign in 40 of the 53 changes of 10 kJ/mol or more.", "On 29, the kelvins at which a measured pressure is reached were off by 8%, 12%, 8% and 12%, in that order of methods, and the pressures by a mean 1.0, 1.6, 1.0 and 1.7 powers of ten. For the 16 metal-organics, hypothetical packings included, log10 of the calculated pressure over the measured one averaged +1.2, +1.9, +0.1 and +2.4, and 9 M(acac)3's entropies of sublimation were 12 to 20% too high, which r²SCAN+rVV10's high enthalpies offset.", "Hypothetical packings were off by 24% in 25 enthalpies and 15% in 6 temperatures, in rev-vdW-DF2. The worst temperature, ZrBr4's, was off by -44%.", "A second DFT program, our DFT code, repeated 44 early crystals' static energies on the same structures. It differed by a mean 1.5% in r²SCAN+rVV10, but was always lower in rev-vdW-DF2: by 4 to 7% for compounds with carbon, and by up to 18% for halides.", "In small crystals, 680 eV (six tested) or finer grids (five) moved the static energies by 0.6% at most. Another 3 Å on the least vacuum and the mesh's least repeat (eleven) moved them by up to 0.3%, or 2% in SbI3. A larger cell for the vibrations moved six crystals' entropies by up to 1.6%, and their lowest optical modes by up to 7%, but in 39 whose first cell had forces of over 0.04 eV/Å it moved the entropy by up to 6%, and in 17 of those a low mode by 10 to 58%. ", "For a random 30 early molecules of over 35 atoms, a longer search of the gas's shapes, from another seed, gained at most 0.6 kJ/mol (0.3% of the static energy). "], "spin": {"net_unpaired_electrons": "0", "about": "No other spin of the crystal's own molecule was calculated."}, "sublimation": [{"change": "Hf(C15H39N4Si3)(Me), crystal → Hf(C15H39N4Si3)(Me), gas", "static_energy_kJ_per_mol": {"rev-vdW-DF2": 125.1, "r²SCAN-D4": 107.3, "r²SCAN+rVV10": 124.5, "PBE0-D4": 105.4, "range": "19.7 kJ/mol, 17% of their mean size"}, "enthalpy_at_298_K_kJ_per_mol_guessed_as_2RT_less": {"rev-vdW-DF2": 120.2, "r²SCAN-D4": 102.3, "r²SCAN+rVV10": 119.6, "PBE0-D4": 100.5, "range": "19.7 kJ/mol, 18% of their mean size"}}], "parts_of_the_first_static_energy_kJ_per_mol": {"parting_the_rigid_molecules_in_rev-vdW-DF2": 133.6, "their_relaxing_in_the_gas_in_rev-vdW-DF2": -8.4, "the_D4_term_of_r²SCAN-D4": 81.6, "the_D4_term_of_PBE0-D4": 125.7}, "in_rev-vdW-DF2": {"mean_bonds_Å": {"relaxed_crystal": {"Hf–N": 2.184, "Hf–C": 2.274}, "gas": {"Hf–N": 2.198, "Hf–C": 2.26}}, "crystal": {"density_g_per_cm3": 1.477, "short_contacts_between_molecules_Å": {"H···H": 2.15, "C···H": 2.77, "C···C": 3.54}, "space_group": "Pbca", "hall_symbol": "-P 2ac 2ab", "cell_Å_and_degrees": [15.778, 17.58, 17.94, 90.0, 90.0, 90.0], "fractional_sites": "Hf 0.1277 0.2196 0.6256; Si 0.0501 0.3969 0.6397; Si 0.1201 0.1122 0.4659; Si 0.1694 0.1242 0.7832; N 0.1217 0.3337 0.5993; N 0.1745 0.1543 0.5398; N 0.1917 0.2009 0.7244; N 0.2799 0.2626 0.6035; C 0.1900 0.3633 0.5514; C 0.2666 0.1405 0.5414; C 0.2655 0.2502 0.7388; C 0.2754 0.3451 0.5876; C 0.3116 0.2173 0.5399; C 0.3264 0.2450 0.6730; C 0.9588 0.4184 0.5749; C 0.1041 0.4890 0.6654; C 0.0043 0.3526 0.7266; C 0.1789 0.1273 0.3756; C 0.0130 0.1577 0.4551; C 0.1117 0.0070 0.4831; C 0.2665 0.0945 0.8369; C 0.1340 0.0401 0.7253; C 0.0836 0.1472 0.8532; C 0.9928 0.1792 0.6463; H 0.1855 0.4255 0.5425; H 0.1872 0.3374 0.4951; H 0.2888 0.1054 0.4941; H 0.2851 0.1092 0.5925; H 0.2998 0.2343 0.7903; H 0.2457 0.3101 0.7463; H 0.3294 0.3635 0.5525; H 0.2794 0.3760 0.6410; H 0.3816 0.2118 0.5419; H 0.2946 0.2468 0.4877; H 0.3819 0.2829 0.6796; H 0.3500 0.1860 0.6692; H 0.9809 0.4393 0.5203; H 0.9150 0.4612 0.5985; H 0.9225 0.3658 0.5650; H 0.1230 0.5221 0.6159; H 0.1612 0.4791 0.6996; H 0.0604 0.5250 0.6981; H 0.9505 0.3152 0.7133; H 0.9808 0.3981 0.7636; H 0.0511 0.3192 0.7585; H 0.2457 0.1088 0.3775; H 0.1780 0.1879 0.3598; H 0.1479 0.0951 0.3303; H 0.9696 0.1448 0.5013; H 0.9834 0.1372 0.4031; H 0.0188 0.2201 0.4505; H 0.1757 0.9826 0.4892; H 0.0803 0.9763 0.4371; H 0.0767 0.9954 0.5350; H 0.3212 0.0829 0.8004; H 0.2522 0.0417 0.8678; H 0.2869 0.1372 0.8782; H 0.1791 0.0284 0.6797; H 0.0707 0.0480 0.7003; H 0.1311 0.9889 0.7609; H 0.1039 0.1943 0.8897; H 0.0690 0.0981 0.8893; H 0.0244 0.1649 0.8255; H 0.9819 0.1203 0.6270; H 0.9456 0.2151 0.6169; H 0.9752 0.1804 0.7061"}, "gas": {"Hf(C15H39N4Si3)(Me)": {"search": "The learned potential OrbMol-v2 relaxed 24 shaken starts, with any groups turned, and no other isomer tried. DFT relaxed the shape that it has in the crystal's start, and the potential's lowest. They ended within 0.3 kJ/mol.", "ligand_atoms_at_bonding_distance": "Hf has 1 C and 4 N", "dipole_D": 3.33, "structure_Å": "Hf -0.195 -0.207 -0.202; Si 0.292 -2.800 1.913; Si -2.866 1.825 0.204; Si 1.910 0.267 -2.805; N -0.036 -1.108 1.643; N -1.156 1.608 -0.069; N 1.646 -0.016 -1.104; N 1.267 1.350 1.312; C 0.079 -0.199 2.794; C -0.288 2.787 0.076; C 2.791 0.163 -0.198; C 1.329 0.667 2.618; C 0.542 2.634 1.353; C 2.572 1.433 0.630; C -1.155 -3.638 2.779; C 1.833 -3.006 2.988; C 0.622 -3.641 0.263; C -3.666 0.149 0.504; C -3.683 2.668 -1.268; C -3.155 2.889 1.738; C 2.934 1.835 -3.057; C 0.252 0.518 -3.658; C 2.824 -1.176 -3.596; C -1.457 -1.552 -1.508; H 0.148 -0.739 3.759; H -0.815 0.451 2.875; H -0.859 3.734 0.129; H 0.388 2.889 -0.796; H 3.754 0.247 -0.737; H 2.899 -0.707 0.480; H 1.452 1.395 3.447; H 2.208 0.004 2.618; H 1.239 3.485 1.501; H -0.149 2.612 2.211; H 3.395 1.605 1.354; H 2.545 2.291 -0.061; H -1.372 -3.158 3.748; H -0.952 -4.704 2.974; H -2.066 -3.572 2.163; H 1.748 -2.494 3.960; H 2.729 -2.616 2.478; H 2.009 -4.074 3.197; H -0.287 -3.770 -0.340; H 1.042 -4.644 0.452; H 1.359 -3.088 -0.345; H -3.118 -0.444 1.257; H -3.746 -0.456 -0.410; H -4.687 0.306 0.892; H -3.227 3.652 -1.469; H -4.760 2.830 -1.100; H -3.568 2.056 -2.177; H -2.778 2.389 2.646; H -4.234 3.065 1.881; H -2.671 3.876 1.672; H 3.141 1.985 -4.129; H 3.907 1.797 -2.541; H 2.394 2.726 -2.695; H 0.430 0.912 -4.673; H -0.382 1.251 -3.129; H -0.321 -0.415 -3.760; H 3.798 -1.347 -3.109; H 3.015 -1.000 -4.668; H 2.238 -2.104 -3.503; H -2.129 -0.979 -2.175; H -2.102 -2.228 -0.916; H -0.842 -2.199 -2.163"}}}, "run_times": ["r²SCAN single point on a molecule, to choose its spin, in VASP (66 atoms): 71 s on 16 vCPUs (AMD EPYC).", "rev-vdW-DF2 relaxation of a crystal and its cell in VASP, 2 runs (528 atoms): 1,920 to 11,205 s each on 32 vCPUs (AMD EPYC).", "single points on a crystal, up to r²SCAN+rVV10, in VASP (528 atoms): 2,546 s on 32 vCPUs (Intel Xeon).", "single points on a crystal, up to PBE0, in VASP (528 atoms): 6,590 s on 32 vCPUs (AMD EPYC).", "rev-vdW-DF2 single point on a molecule in its crystal's shape, in VASP (66 atoms): 241 s on 16 vCPUs (AMD EPYC).", "a search of a molecule's shapes, with the learned potential OrbMol-v2 (66 atoms): 168 s on 8 vCPUs (AMD EPYC).", "rev-vdW-DF2 relaxation of a molecule in VASP, 2 runs (66 atoms): 649 to 1,834 s each on 16 vCPUs (AMD EPYC).", "single points on a molecule, up to r²SCAN+rVV10, in VASP (66 atoms): 541 s on 16 vCPUs (AMD EPYC).", "single points on a molecule, up to PBE0, in VASP (66 atoms): 340 s on 16 vCPUs (AMD EPYC)."]}